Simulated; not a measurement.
{"formula": "AgPb2TeO6", "space_group": "R3", "property": "relaxed structure and formation energy", "method": {"name": "r²SCAN", "program": "dft", "known_error": "On oxides and halides in our tests, it missed measured formation enthalpies by 0.07 eV per atom and volumes by 1% on average. Its competing phases and elements may have used any of our builds. Put on one zero, their energies agreed within 0.13 meV per atom in nine of ten, but about one magnetic run in fifty ended in another state."}, "notes": ["The values with spin–orbit coupling rest on a further run, with no atom moved and the spins started along c. All the others leave it out. In our tests on four compounds of Pb, formation energies lay 0.12 eV per atom below measured enthalpies on average without the coupling, and 0.03 below with it.", "The hull is built from a list of measured and predicted phases of these elements, in the same method. Most of those were relaxed by a learned potential and then loosely by DFT, which in a few left the potential's cell as it was.", "In our tests the cohesive energies of 22 transition metals missed by 0.4 eV per atom on average, and a compound carries its elements' errors in proportion.", "Without spin–orbit coupling, which lowers free atoms of Tl, Pb, Bi and Po, the cohesive energy is too high.", "A label such as Pb1 counts that element's sites, in the structure's order.", "The formation energy is relative to fcc Ag, fcc Pb, trigonal Te and O₂ molecules.", "Our list of phases has no other structure of this formula, so none was compared.", "Without a U, r²SCAN can turn an insulating oxide or halide with moments into a metal.", "r²SCAN can give a metal moments that are too large, or that the real one lacks, and can choose the wrong order."], "caution": "Some of these results are doubtful; see the notes after them.", "values": {"formation_energy_eV_per_atom": -0.96, "energy_above_hull_meV_per_atom": 81, "cohesive_energy_eV_per_atom": 3.74, "band_gap_eV": 0.0, "states_at_fermi_level_per_eV_per_atom": 0.11, "unenhanced_sommerfeld_coefficient_mJ_per_K2_per_mol_of_atoms": 0.26, "density_g_per_cm3": 8.38, "volume_Å3_per_atom": 14.77, "magnetic_order": "ferromagnetic", "kind_of_order_is_decided_in_this_method": false, "net_moment_μB_per_formula_unit": 0.97, "formation_energy_with_spin_orbit_eV_per_atom": -0.889, "band_gap_with_spin_orbit_eV": 0.0, "states_at_fermi_level_with_spin_orbit_per_eV_per_atom": 0.11, "dimensions_of_bonding": 3, "is_polar": true, "nearest_neighbours_Å": {"Te–O": 1.92, "Ag–O": 2.29, "Pb–O": 2.39}, "neighbours": {"Ag": "6 O (3 at 2.29 and 3 at 2.60 Å) [AgO₆ octahedron, uneven bonds, angles 77 to 107°]", "Pb1": "6 O (3 at 2.55 and 3 at 2.57 Å)", "Pb2": "6 O (3 at 2.39 and 3 at 2.46 Å)", "Te": "6 O (3 at 1.92 and 3 at 1.98 Å) [TeO₆ octahedron, angles 83 to 96°]", "O1": "1 Te at 1.98 Å, 1 Ag at 2.29 Å and 2 Pb at 2.39 and 2.55 Å", "O2": "1 Te at 1.92 Å, 2 Pb at 2.46 and 2.57 Å and 1 Ag at 2.60 Å"}, "shortest_distances_of_other_pairs_Å": {"Ag–Pb": 3.42}, "lowest_mixture_of_other_formulas": [{"formula": "Pb2TeO5", "space_group": "C2/c", "share_of_atoms": 0.436, "formation_energy_eV_per_atom": -1.255, "structure_is_from": "the Materials Project"}, {"formula": "Pb2TeO6", "space_group": "P-31c", "share_of_atoms": 0.327, "formation_energy_eV_per_atom": -1.129, "structure_is_by_analogy": true}, {"formula": "Ag5Pb2O6", "space_group": "P-31m", "share_of_atoms": 0.118, "formation_energy_eV_per_atom": -0.571, "structure_is_from": "the Materials Project"}, {"formula": "Ag6TeO6", "space_group": "R-3", "share_of_atoms": 0.118, "formation_energy_eV_per_atom": -0.48, "structure_is_by_analogy": true}], "energy_above_that_mixture_meV_per_atom": 81}, "structure": {"cell": {"a": 5.868, "c": 14.86}, "sites": [["Ag", "3a", 0, 0, 0], ["Pb", "3a", 0, 0, 0.2543], ["Pb", "3a", 0, 0, 0.7696], ["Te", "3a", 0, 0, 0.4772], ["O", "9b", -0.0231, 0.73, 0.3918], ["O", "9b", 0.0229, 0.4343, 0.2113]], "relaxed_in": "r²SCAN", "before_relaxation": {"source": "a calculated one from the Alexandria database", "space_group": "R3", "cell": {"a": 5.932, "c": 16.511}, "sites": [["Ag", "3a", 0, 0, 0], ["Pb", "3a", 0, 0, 0.2167], ["Pb", "3a", 0, 0, 0.7371], ["Te", "3a", 0, 0, 0.4211], ["O", "9b", 0.0065, 0.7416, 0.3431], ["O", "9b", 0.037, 0.4117, 0.1504]]}}, "notes_on_the_results": {"notes": ["DFT reaches this structure both by itself and after a learned potential has taken the relaxation's first steps. No distortion of lower symmetry was looked for, except any that an order of spins or orbitals brings, so the crystal may be unstable against one.", "The states at the Fermi level are averaged over about 0.1 eV. Its bands overlap so little that this average may be what gives it most of them, so they and the Sommerfeld coefficient are only rough.", "The crystal's relaxation moved far from the starting structure.", "Through its 6 O, Ag shares a face with 1 Pb, edges with 3 Pb, and corners with 3 Pb and 6 Te. Through its 6 O, Pb1 shares a face with 1 Te, edges with 3 Ag, and corners with 6 Pb (Pb–O–Pb 108 to 123°) and 3 Te. Through its 6 O, Pb2 shares a face with 1 Ag, edges with 3 Te, and corners with 3 Ag and 6 Pb (Pb–O–Pb 108 to 123°). Through its 6 O, Te shares a face with 1 Pb, edges with 3 Pb, and corners with 6 Ag and 3 Pb.", "The magnetic order is undecided, since the lowest states are too close to rank with confidence.", "It has no gap, as the valence and conduction bands overlap, by at least 0.17 eV.", "With spin–orbit coupling it has no gap, as the valence and conduction bands, of both spins together, overlap by at least 0.15 eV. Without it there is none, as they overlap by at least 0.17 eV. The two overlaps come from different k-points, so a change in them needn't all be the coupling's."]}, "run_times": {"relaxation_and_ground_state": ["The learned potential PET-MAD, first guess at the structure, which DFT may not use (10 atoms): 16 s on 4 vCPUs (AMD EPYC).", "r²SCAN single point, 6 runs (10 atoms): from 17 s (196 k-points, spin-polarised, light settings) to 31 s (200 k-points, spin-polarised, light settings) on 4 vCPUs (Intel Xeon), summing to 2.4 min.", "r²SCAN single point, 12 runs (spin-polarised): from 14 s (20 atoms, 98 k-points, light settings) to 50 s (20 atoms, 108 k-points, light settings) on 16 vCPUs (Intel Xeon), summing to 5.8 min.", "r²SCAN relaxation, 3 runs (10 atoms, spin-polarised): from 8 s (100 k-points, 3 steps) to 24 s (320 k-points, 6 steps) on 16 vCPUs (Intel Xeon), summing to 52 s.", "r²SCAN single point with band energies, 4 runs (10 atoms, 784 k-points, spin-polarised): from 28 s (bands at 29 k-points) to 98 s (bands at 933 k-points) on 16 vCPUs (Intel Xeon), summing to 3.5 min.", "r²SCAN single point with density of states (10 atoms, 5×5×5 k-mesh, 10×10×10 k-mesh for the density of states, spin-polarised): 27 s on 16 vCPUs (Intel Xeon).", "r²SCAN+SOC single point with density of states (10 atoms, 5×5×5 k-mesh, 10×10×10 k-mesh for the density of states): 69 s on 16 vCPUs (Intel Xeon).", "r²SCAN+SOC single point with band energies (10 atoms, 5×5×5 k-mesh, bands at 16 k-points): 27 s on 16 vCPUs (Intel Xeon).", "Together these used 3.4 vCPU-hours."]}}